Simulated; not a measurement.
{"material": "Rh(111) on TiSi₂(010) (C49 structure)", "family": "metal films on ceramics with which they would react", "design": {"metal": "Rh(111)", "substrate": "C49-TiSi2(010)"}, "interface": "Rh(111) on TiSi₂(010) (C49 structure)", "metal_structure": "fcc", "model": "A clean film on a clean face, at 0 K. It is strained to a common cell with at least six of its atoms to a layer, and never to a smaller one or a multiple of that, even where the two lattices match, so it usually meets the face at many different sites. The work of adhesion is the work to part them, or twice the metal's surface energy if that is less. The contact angle follows from it by the Young–Dupré equation.", "method": "r²SCAN+rVV10 with PAW at 450 eV, in the DFT code. The learned potential PET-MAD searched for the face's reconstruction and the film's placing, and DFT relaxed the lowest that it found, with the ceramic's lower half held and the film's outer layers rigid. There is no dipole correction. Each material's crystal and surface energy, and an insulator's band edges, were calculated once beforehand, and aren't among this design's timed runs.", "check_against_measurements": {"summary": "This method failed its check. On 45 pairs that would react, changes in the work of adhesion were 1.3 J/m² from those of liquid drops, mostly read at second hand, where 0.45 was allowed and predicting none gives 0.94. Under half of the large changes had the right sign. The drops' works were divided by 0.78, for temperature. A real drop lies on the products of its reaction, while this film lies on the unreacted crystal. The angle was not scored, and the height and any barrier are unchecked.", "properties": {}}, "work_of_adhesion_J_per_m2": 4.77, "work_to_part_J_per_m2": 4.77, "work_to_part_before_sides_relax_J_per_m2": 5.21, "work_to_part_by_PET_MAD_J_per_m2": 4.21, "given_back_as_sides_relax_J_per_m2": {"film": 0.23, "ceramic": 0.22}, "contact_angle_degrees": 38, "metal_surface_energy_J_per_m2": 2.67, "ceramic_surface_energy_mean_of_both_faces_J_per_m2": 2.02, "first_layer_above_highest_ceramic_atom_angstrom": 1.75, "first_layer_to_nearest_ceramic_atom": {"Rh–Si": {"least_angstrom": 2.22, "mean_angstrom": 2.35, "film_atoms": 12, "film_atoms_near_the_least": 12, "near_means_within_angstrom": 0.35}, "Rh–Ti": {"least_angstrom": 2.6, "mean_angstrom": 2.82, "film_atoms": 12, "film_atoms_near_the_least": 10, "near_means_within_angstrom": 0.35}}, "in_the_top_angstrom_of_a_cell_of_the_bare_face": "1 Si and 1 Ti", "area_angstrom2": 75.3, "film_principal_strains": [0.038, -0.0276], "angle_as_laid_between_film_shortest_in_plane_bond_and_face_shortest_repeat_degrees": 26.8, "k_mesh": [4, 3, 1], "crystals": ["TiSi₂ is indexed in Cmcm, with a = 3.521 Å, b = 13.469 Å, c = 3.562 Å, as DFT relaxed it. It started from the Materials Project's entry mp-1077503, which PET-MAD relaxed first."], "structure_relaxed_by_PET_MAD": {"cell_angstrom": [[7.043, 3.562, 0.0], [-7.043, 7.125, 0.0], [0.0, 0.0, 31.307]], "elements": ["Si", "Si", "Si", "Si", "Si", "Si", "Ti", "Ti", "Ti", "Ti", "Ti", "Ti", "Si", "Si", "Si", "Si", "Si", "Si", "Si", "Si", "Si", "Si", "Si", "Si", "Ti", "Ti", "Ti", "Ti", "Ti", "Ti", "Si", "Si", "Si", "Si", "Si", "Si", "Si", "Si", "Si", "Si", "Si", "Si", "Ti", "Ti", "Ti", "Ti", "Ti", "Ti", "Si", "Si", "Si", "Si", "Si", "Si", "Si", "Si", "Si", "Si", "Si", "Si", "Ti", "Ti", "Ti", "Ti", "Ti", "Ti", "Si", "Si", "Si", "Si", "Si", "Si", "Rh", "Rh", "Rh", "Rh", "Rh", "Rh", "Rh", "Rh", "Rh", "Rh", "Rh", "Rh", "Rh", "Rh", "Rh", "Rh", "Rh", "Rh", "Rh", "Rh", "Rh", "Rh", "Rh", "Rh", "Rh", "Rh", "Rh", "Rh", "Rh", "Rh", "Rh", "Rh", "Rh", "Rh", "Rh", "Rh", "Rh", "Rh", "Rh", "Rh", "Rh", "Rh", "Rh", "Rh", "Rh", "Rh", "Rh", "Rh"], "positions_angstrom": [[-3.527, 4.448, 5.5], [-3.527, 8.01, 5.5], [-0.005, 0.886, 5.5], [-0.005, 4.448, 5.5], [-0.005, 8.01, 5.5], [3.516, 4.448, 5.5], [-1.765, 6.23, 5.985], [-1.765, 9.792, 5.985], [1.756, 2.667, 5.985], [1.756, 6.23, 5.985], [-5.286, 6.23, 5.985], [-1.765, 2.667, 5.985], [-1.764, 4.451, 7.952], [-1.764, 8.013, 7.952], [-5.285, 8.013, 7.952], [1.758, 4.451, 7.952], [1.758, 8.013, 7.952], [5.279, 4.451, 7.952], [-3.524, 6.232, 7.958], [3.519, 2.67, 7.958], [-0.003, 2.67, 7.958], [-0.003, 6.232, 7.958], [-0.003, 9.795, 7.958], [3.519, 6.232, 7.958], [-3.522, 4.452, 9.954], [-3.522, 8.015, 9.954], [-0.001, 0.89, 9.954], [-0.001, 4.452, 9.954], [-0.001, 8.015, 9.954], [3.52, 4.452, 9.954], [-1.761, 6.234, 10.545], [5.282, 2.672, 10.545], [1.761, 2.672, 10.545], [1.761, 6.234, 10.545], [-5.282, 6.234, 10.545], [-1.761, 2.672, 10.545], [-1.73, 4.446, 12.137], [-1.785, 8.021, 12.136], [1.766, 0.88, 12.143], [1.76, 4.462, 12.142], [1.764, 8.015, 12.134], [5.285, 4.452, 12.136], [-3.494, 6.21, 12.722], [3.503, 2.687, 12.764], [0.027, 2.654, 12.765], [-0.017, 6.259, 12.721], [-0.03, 9.788, 12.733], [3.559, 6.24, 12.734], [-3.451, 4.442, 14.733], [-3.555, 7.989, 14.698], [0.01, 0.852, 14.762], [0.045, 4.483, 14.695], [-0.057, 8.03, 14.738], [3.519, 4.491, 14.762], [-1.755, 6.239, 14.782], [-1.809, 9.812, 14.778], [1.764, 2.673, 14.829], [1.769, 6.307, 14.653], [-5.282, 6.165, 14.652], [-1.705, 2.658, 14.777], [-1.519, 4.397, 16.761], [-1.987, 8.081, 16.771], [-5.261, 7.671, 16.7], [1.745, 4.801, 16.705], [1.775, 8.015, 16.63], [5.28, 4.445, 16.819], [-3.429, 6.014, 17.377], [3.046, 2.715, 17.379], [0.459, 2.62, 17.343], [-0.079, 6.475, 17.424], [-0.081, 9.663, 17.443], [3.62, 6.358, 17.417], [-2.916, 7.046, 19.336], [-0.563, 8.134, 19.163], [-2.766, 9.637, 19.252], [-5.346, 11.104, 19.151], [-0.646, 5.427, 19.351], [1.767, 9.425, 19.031], [-0.575, 10.96, 19.279], [-2.969, 12.257, 19.309], [1.737, 6.629, 19.042], [-5.236, 8.522, 19.152], [-0.745, 13.565, 19.228], [4.056, 7.919, 19.117], [-2.164, 5.648, 21.482], [0.228, 6.816, 21.457], [-2.097, 8.312, 21.504], [-4.449, 9.807, 21.456], [-6.832, 11.248, 21.476], [2.533, 8.025, 21.402], [0.245, 9.488, 21.444], [-2.094, 10.97, 21.499], [-4.522, 12.474, 21.446], [2.553, 10.702, 21.444], [0.249, 12.172, 21.471], [-2.191, 13.653, 21.484], [-1.34, 4.288, 23.62], [1.008, 5.476, 23.62], [-1.34, 6.96, 23.62], [-3.687, 8.444, 23.62], [-6.035, 9.929, 23.62], [3.356, 6.663, 23.62], [1.008, 8.147, 23.62], [-1.34, 9.632, 23.62], [-3.687, 11.116, 23.62], [3.356, 9.335, 23.62], [1.008, 10.819, 23.62], [-1.34, 12.304, 23.62], [-2.904, 7.059, 25.807], [-0.557, 8.246, 25.807], [-2.904, 9.731, 25.807], [-5.252, 11.215, 25.807], [-0.557, 5.575, 25.807], [1.791, 9.434, 25.807], [-0.557, 10.918, 25.807], [-2.904, 12.402, 25.807], [1.791, 6.762, 25.807], [-5.252, 8.543, 25.807], [-0.557, 13.59, 25.807], [4.138, 7.95, 25.807]]}, "structure_relaxed_by_DFT": {"cell_angstrom": [[7.043, 3.562, 0.0], [-7.043, 7.125, 0.0], [0.0, 0.0, 31.307]], "elements": ["Si", "Si", "Si", "Si", "Si", "Si", "Ti", "Ti", "Ti", "Ti", "Ti", "Ti", "Si", "Si", "Si", "Si", "Si", "Si", "Si", "Si", "Si", "Si", "Si", "Si", "Ti", "Ti", "Ti", "Ti", "Ti", "Ti", "Si", "Si", "Si", "Si", "Si", "Si", "Si", "Si", "Si", "Si", "Si", "Si", "Ti", "Ti", "Ti", "Ti", "Ti", "Ti", "Si", "Si", "Si", "Si", "Si", "Si", "Si", "Si", "Si", "Si", "Si", "Si", "Ti", "Ti", "Ti", "Ti", "Ti", "Ti", "Si", "Si", "Si", "Si", "Si", "Si", "Rh", "Rh", "Rh", "Rh", "Rh", "Rh", "Rh", "Rh", "Rh", "Rh", "Rh", "Rh", "Rh", "Rh", "Rh", "Rh", "Rh", "Rh", "Rh", "Rh", "Rh", "Rh", "Rh", "Rh", "Rh", "Rh", "Rh", "Rh", "Rh", "Rh", "Rh", "Rh", "Rh", "Rh", "Rh", "Rh", "Rh", "Rh", "Rh", "Rh", "Rh", "Rh", "Rh", "Rh", "Rh", "Rh", "Rh", "Rh"], "positions_angstrom": [[-3.527, 4.448, 5.5], [-3.527, 8.01, 5.5], [-0.005, 0.886, 5.5], [-0.005, 4.448, 5.5], [-0.005, 8.01, 5.5], [3.516, 4.448, 5.5], [-1.765, 6.23, 5.985], [-1.765, 9.792, 5.985], [1.756, 2.667, 5.985], [1.756, 6.23, 5.985], [-5.286, 6.23, 5.985], [-1.765, 2.667, 5.985], [-1.764, 4.451, 7.952], [-1.764, 8.013, 7.952], [-5.285, 8.013, 7.952], [1.758, 4.451, 7.952], [1.758, 8.013, 7.952], [5.279, 4.451, 7.952], [-3.524, 6.232, 7.958], [3.519, 2.67, 7.958], [-0.003, 2.67, 7.958], [-0.003, 6.232, 7.958], [-0.003, 9.795, 7.958], [3.519, 6.232, 7.958], [-3.522, 4.452, 9.954], [-3.522, 8.015, 9.954], [-0.001, 0.89, 9.954], [-0.001, 4.452, 9.954], [-0.001, 8.015, 9.954], [3.52, 4.452, 9.954], [-1.761, 6.234, 10.545], [5.282, 2.672, 10.545], [1.761, 2.672, 10.545], [1.761, 6.234, 10.545], [-5.282, 6.234, 10.545], [-1.761, 2.672, 10.545], [-1.747, 4.448, 12.132], [-1.77, 8.02, 12.136], [1.756, 0.888, 12.138], [1.769, 4.456, 12.137], [1.763, 8.015, 12.136], [5.285, 4.454, 12.138], [-3.51, 6.228, 12.692], [3.518, 2.677, 12.729], [0.011, 2.67, 12.738], [-0.005, 6.24, 12.692], [-0.022, 9.794, 12.709], [3.548, 6.236, 12.713], [-3.464, 4.446, 14.719], [-3.556, 7.992, 14.699], [0.001, 0.857, 14.75], [0.045, 4.482, 14.704], [-0.044, 8.026, 14.72], [3.53, 4.487, 14.756], [-1.753, 6.237, 14.736], [-1.815, 9.804, 14.766], [1.767, 2.674, 14.825], [1.766, 6.298, 14.649], [-5.28, 6.173, 14.645], [-1.696, 2.667, 14.769], [-1.555, 4.43, 16.719], [-1.947, 8.049, 16.706], [-5.287, 7.697, 16.662], [1.775, 4.779, 16.676], [1.777, 8.018, 16.592], [5.294, 4.453, 16.783], [-3.443, 6.017, 17.338], [3.052, 2.713, 17.406], [0.458, 2.624, 17.365], [-0.06, 6.476, 17.375], [-0.086, 9.642, 17.391], [3.634, 6.384, 17.366], [-2.915, 7.044, 19.273], [-0.551, 8.131, 19.141], [-2.718, 9.617, 19.215], [-5.4, 11.086, 19.138], [-0.651, 5.432, 19.278], [1.772, 9.423, 19.006], [-0.562, 10.968, 19.2], [-3.004, 12.224, 19.214], [1.737, 6.621, 19.016], [-5.197, 8.515, 19.136], [-0.793, 13.574, 19.197], [4.034, 7.914, 19.111], [-2.152, 5.635, 21.433], [0.216, 6.817, 21.41], [-2.102, 8.304, 21.444], [-4.446, 9.796, 21.414], [-6.851, 11.256, 21.418], [2.524, 8.016, 21.361], [0.233, 9.496, 21.398], [-2.099, 10.982, 21.423], [-4.529, 12.453, 21.387], [2.553, 10.697, 21.391], [0.25, 12.174, 21.399], [-2.199, 13.641, 21.43], [-1.352, 4.287, 23.553], [0.996, 5.474, 23.553], [-1.352, 6.959, 23.553], [-3.699, 8.443, 23.553], [-6.047, 9.928, 23.553], [3.344, 6.662, 23.553], [0.996, 8.146, 23.553], [-1.352, 9.631, 23.553], [-3.699, 11.115, 23.553], [3.344, 9.334, 23.553], [0.996, 10.818, 23.553], [-1.352, 12.302, 23.553], [-2.917, 7.058, 25.74], [-0.569, 8.245, 25.74], [-2.917, 9.73, 25.74], [-5.264, 11.214, 25.74], [-0.569, 5.574, 25.74], [1.779, 9.433, 25.74], [-0.569, 10.917, 25.74], [-2.917, 12.401, 25.74], [1.779, 6.761, 25.74], [-5.264, 8.542, 25.74], [-0.569, 13.589, 25.74], [4.126, 7.948, 25.74]]}, "notes_on_the_results": {"warnings": ["The ceramic's top, from which the height is taken, is at its highest Si, and 0.24 Å above the bare face's. Of the atoms in its outer 1 Å, 6 of 6 Si have risen by 0.18 to 0.24 Å and 1 of 6 Ti has risen by 0.11 Å. The rest have kept their heights within 0.1 Å.", "The ceramic itself would cleave for less than the work of adhesion, at 4.03 J/m².", "By PET-MAD's energies of known phases, these two would react, by 0.63 eV an atom. This is their contact before any new phase has grown."]}, "run_times": ["search of a film's placings with PET-MAD (120 atoms): 128 s on 16 vCPUs (AMD EPYC).", "r²SCAN+rVV10 relaxation of a slab, 5 runs (48 to 120 atoms): 31 to 1,302 s each on 16 vCPUs (AMD EPYC, Intel Xeon)."]}